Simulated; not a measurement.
{"series": "Loss of Me from MMeCl3 as a radical, in the gas", "what_changes": "the central atom, M", "about": "These values are gathered from the members' own records, and the series may have further members that aren't given here. A pair of members is compared in the methods that have both. The methods disagree on it if two put it in opposite orders, each by more than any stated margin, and it's otherwise too close to tell if one is within that margin. Signs are counted likewise. A percentage is null where the mean size is within the margin. Agreement between methods doesn't show that they're right.", "quantities": [{"quantity": "the reaction's enthalpy at 298 K, in kJ/mol", "methods_and_checks": [{"for": ["TiMeCl3", "ZrMeCl3", "HfMeCl3", "VMeCl3"], "about": "Single points, in Gaussian bases, on PBE0-D3(BJ) structures, with shared vibrational and spin–orbit terms. CCSD(T) is in a triple-zeta basis, with MP2's correction to quadruple zeta. A member may never have been made. The check that follows covers only the members that are marked as within it. On 30 measured transition metals' bond enthalpies (nearly all to F, Cl or methyl, and none of them to Zr or Hf), ωB97M-V is off by a mean of 18 kJ/mol (4.8%), and passes the marks that were set beforehand."}, {"for": ["SiMeCl3", "GeMeCl3", "SnMeCl3"], "about": "Single points, in Gaussian bases, on PBE0-D3(BJ) structures, with shared vibrational and spin–orbit terms. CCSD(T) is in a triple-zeta basis, with MP2's correction to quadruple zeta. A member may never have been made. The check that follows covers only the members that are marked as within it. On 36 measured main-group bond enthalpies (nearly all to H, halogens or alkyls, and none of them to Ga or In), ωB97M-V is off by a mean of 10 kJ/mol (3.1%), and passes the marks that were set beforehand."}], "members": [{"member": "TiMeCl3", "note": "It's within the check.", "ωB97M-V": 207.8, "PBE0-D3(BJ)": 213.1, "r²SCAN-D4": 226.3, "ωB97M(2)": 224.2, "CCSD(T)": 226.5}, {"member": "ZrMeCl3", "ωB97M-V": 293.9, "PBE0-D3(BJ)": 289.0, "r²SCAN-D4": 279.6, "ωB97M(2)": 293.4, "CCSD(T)": 291.5}, {"member": "HfMeCl3", "ωB97M-V": 326.6, "PBE0-D3(BJ)": 317.9, "r²SCAN-D4": 307.0, "ωB97M(2)": 327.0, "CCSD(T)": 321.0}, {"member": "VMeCl3", "note": "It's within the check. The DFT code warned of VCl3 in CCSD(T) (reference not lowest), so that method's value is less sure.", "ωB97M-V": 162.9, "PBE0-D3(BJ)": 168.3, "r²SCAN-D4": 187.4, "ωB97M(2)": 189.8, "CCSD(T)": 183.0}, {"member": "SiMeCl3", "note": "It's within the check.", "ωB97M-V": 400.9, "PBE0-D3(BJ)": 379.8, "r²SCAN-D4": 361.5, "ωB97M(2)": 401.5, "CCSD(T)": 392.8}, {"member": "GeMeCl3", "note": "It's within the check.", "ωB97M-V": 328.4, "PBE0-D3(BJ)": 319.6, "r²SCAN-D4": 300.6, "ωB97M(2)": 339.4, "CCSD(T)": 336.8}, {"member": "SnMeCl3", "note": "It's within the check.", "ωB97M-V": 286.6, "PBE0-D3(BJ)": 275.5, "r²SCAN-D4": 256.4, "ωB97M(2)": 293.7, "CCSD(T)": 289.2}], "agreement": {"margin": 4.0, "all methods": {"on_each_member's_sign": {"agree": 7, "disagree": 0}, "on_each_pair's_order": {"agree": 19, "disagree": 1, "too_close_to_tell": 1}}, "PBE0-D3(BJ) against ωB97M-V": {"on_each_member's_sign": {"agree": 7, "disagree": 0}, "on_each_pair's_order": {"agree": 20, "disagree": 0, "too_close_to_tell": 1}, "mean_difference": -6.27, "mean_absolute_difference_as_percent_of_the_mean_size": 3.3, "mean_absolute_difference_in_changes_between_members_as_percent_of_their_mean_size": 11.7}, "r²SCAN-D4 against ωB97M-V": {"on_each_member's_sign": {"agree": 7, "disagree": 0}, "on_each_pair's_order": {"agree": 20, "disagree": 0, "too_close_to_tell": 1}, "mean_difference": -12.6, "mean_absolute_difference_as_percent_of_the_mean_size": 8.7, "mean_absolute_difference_in_changes_between_members_as_percent_of_their_mean_size": 30.4}, "ωB97M(2) against ωB97M-V": {"on_each_member's_sign": {"agree": 7, "disagree": 0}, "on_each_pair's_order": {"agree": 19, "disagree": 0, "too_close_to_tell": 2}, "mean_difference": 8.84, "mean_absolute_difference_as_percent_of_the_mean_size": 3.1, "mean_absolute_difference_in_changes_between_members_as_percent_of_their_mean_size": 12.5}, "CCSD(T) against ωB97M-V": {"on_each_member's_sign": {"agree": 7, "disagree": 0}, "on_each_pair's_order": {"agree": 19, "disagree": 0, "too_close_to_tell": 2}, "mean_difference": 4.81, "mean_absolute_difference_as_percent_of_the_mean_size": 3.3, "mean_absolute_difference_in_changes_between_members_as_percent_of_their_mean_size": 14.5}}}, {"quantity": "the length of the bond that breaks, in Å", "methods_and_checks": ["Relaxed in PBE0-D3(BJ), in the DFT code. On 33 measured gas-phase bond lengths, PBE0-D3(BJ) is off by a mean of 0.009 Å (0.5%), and passes the marks that were set beforehand."], "members": [{"member": "TiMeCl3", "PBE0-D3(BJ)": 2.021}, {"member": "ZrMeCl3", "PBE0-D3(BJ)": 2.174}, {"member": "HfMeCl3", "PBE0-D3(BJ)": 2.162}, {"member": "VMeCl3", "PBE0-D3(BJ)": 1.977}, {"member": "SiMeCl3", "PBE0-D3(BJ)": 1.84}, {"member": "GeMeCl3", "PBE0-D3(BJ)": 1.919}, {"member": "SnMeCl3", "PBE0-D3(BJ)": 2.114}]}]}